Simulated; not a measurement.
{"formula": "KPdAlF6", "space_group": "P312", "property": "relaxed structure and formation energy", "method": {"name": "r²SCAN", "program": "dft", "known_error": "On oxides and halides in our tests, it missed measured formation enthalpies by 0.07 eV per atom and volumes by 1% on average. Its competing phases and elements may have used any of our builds. Put on one zero, their energies agreed within 0.13 meV per atom in nine of ten, but about one magnetic run in fifty ended in another state."}, "notes": ["A learned potential took the relaxation's first steps, and DFT finished it. No distortion of lower symmetry was looked for, except any that an order of spins or orbitals brings, so the crystal may be unstable against one.", "The hull is built from a list of measured and predicted phases of these elements, in the same method. Most of those were relaxed by a learned potential and then loosely by DFT, which in a few left the potential's cell as it was.", "In our tests the cohesive energies of 22 transition metals missed by 0.4 eV per atom on average, and a compound carries its elements' errors in proportion.", "The formation energy is relative to bcc K, fcc Pd (ferromagnetic in r²SCAN, unlike the real metal; the moments lower that metal by about 10 meV per Pd atom), fcc Al and F₂ molecules.", "Our list of phases has no other structure of this formula, so none was compared.", "Its gap is called direct or indirect in the zone of the magnetic cell, which is twice as large as the crystal's primitive cell and folds its bands.", "r²SCAN can choose the wrong magnetic order, or give one to a crystal that really has none."], "caution": "Some of these results are doubtful; see the notes after them.", "structure": {"cell": {"a": 5.378, "c": 5.551}, "sites": [["K", "1a", 0, 0, 0], ["Pd", "1d", "1/3", "2/3", 0.5], ["Al", "1f", "2/3", "1/3", 0.5], ["F", "6l", 0.3945, 0.0503, 0.6865]], "relaxed_in": "r²SCAN", "before_relaxation": {"source": "a calculated one from the Alexandria database", "space_group": "P312", "cell": {"a": 5.467, "c": 5.58}, "sites": [["K", "1a", 0, 0, 0], ["Pd", "1d", "1/3", "2/3", 0.5], ["Al", "1f", "2/3", "1/3", 0.5], ["F", "6l", 0.3965, 0.0505, 0.688]]}}, "values": {"formation_energy_eV_per_atom": -2.877, "energy_above_hull_meV_per_atom": 29, "cohesive_energy_eV_per_atom": 4.41, "band_gap_eV": 2.42, "gap_is_direct": false, "least_direct_gap_eV": 2.47, "density_g_per_cm3": 3.42, "volume_Å3_per_atom": 15.45, "magnetic_order": "antiferromagnetic", "kind_of_order_is_decided_in_this_method": false, "net_moment_μB_per_formula_unit": 0.0, "dimensions_of_bonding": 3, "is_polar": false, "nearest_neighbours_Å": {"Al–F": 1.82, "Pd–F": 2.18, "K–F": 2.65}, "neighbours": {"K": "6 F at 2.65 Å [KF₆ octahedron, angles 82 to 106°]", "Pd": "6 F at 2.18 Å", "Al": "6 F at 1.82 Å [AlF₆ octahedron]", "F": "1 Al at 1.82 Å, 1 Pd at 2.18 Å (Al–F–Pd 101°) and 1 K at 2.65 Å"}, "shortest_distances_of_other_pairs_Å": {"Pd–Al": 3.1}, "lowest_mixture_of_other_formulas": [{"formula": "KAlF4", "space_group": "P2_1/m", "share_of_atoms": 0.667, "formation_energy_eV_per_atom": -3.653, "structure_is_from": "the Materials Project"}, {"formula": "PdF2", "space_group": "Pa-3", "share_of_atoms": 0.333, "formation_energy_eV_per_atom": -1.412, "structure_is_from": "the Materials Project"}], "energy_above_that_mixture_meV_per_atom": 29}, "notes_on_the_results": {"notes": ["The lowest orders that were compared lie within 1 meV per magnetic atom of each other, so in this method the crystal would order only below about 10 K, if at all, unless other pairs of spins couple more strongly.", "Through its 6 F, Pd shares edges with 3 Al. Through its 6 F, Al shares edges with 3 Pd. That count leaves out K.", "The PdF₂ in the mixture lies 2 meV per atom below its usual form, which is in space group P4_2/mnm (COD 2310524).", "The magnetic order is undecided, since the lowest states are too close to rank with confidence.", "The gap depends on the order: in r²SCAN and on the same k-points, another state, with a net moment of 2.0 μB per formula unit, has a gap that is 0.07 eV narrower.", "Without a U, the gap in r²SCAN of a compound with moments on an open d shell can be several times too narrow."]}, "run_times": {"relaxation_and_ground_state": ["The learned potential PET-MAD, first guess at the structure, which DFT may not use (9 atoms): 9 s on 4 vCPUs (AMD EPYC).", "r²SCAN single point, 10 runs: from 8 s (9 atoms, 81 k-points, light settings) to 24 s (9 atoms, 324 k-points, spin-polarised) on 4 vCPUs (Intel Xeon), summing to 2.6 min.", "r²SCAN single point (18 atoms, 162 k-points, spin-polarised): 29 s on 16 vCPUs (Intel Xeon).", "r²SCAN relaxation (9 atoms, 81 k-points, spin-polarised, 4 steps): 17 s on 4 vCPUs (Intel Xeon).", "r²SCAN single point with band energies, 2 runs (18 atoms, 162 k-points, spin-polarised): 46 s (bands at 94 k-points) and 52 s (bands at 20 k-points) on 16 vCPUs (Intel Xeon).", "Together these used 46 vCPU-minutes."]}}